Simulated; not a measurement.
{"material": "R-3m Bi(0001) on P-3m1 PtSe₂(0001)", "family": "joints between two conductors", "design": {"substrate": "PtSe2", "film": "Bi", "fit": 1}, "method": "One abrupt interface between two stoichiometric slabs in vacuum, at 0 K, with the film strained to the substrate. Indices are on the axes of each space group's standard setting. Each crystal was relaxed beforehand in r²SCAN+rVV10 in VASP. The learned potential PET-MAD ranked its faces and endings, and with D3 chose the arrangement, and but for magnetic metals and some other magnets set the film's thinning and inner displacements and each slab's far face, which DFT holds as they are. r²SCAN+rVV10 in our DFT code (PAW, 480 eV, dipole correction) relaxed up to 6 Å on each side of the interface, and the same atoms of each slab alone, for up to three pairs of endings. The values are those of the pair with the highest work of separation less the cost of its two cuts, which is the potential's less what the bare slabs gain in DFT.", "check_against_measurements": {"summary": "The works were compared with published values for 30 pairs. The 6 pairs of solid elements, whose values rest on estimated surface energies, were 0.27 J/m² off (root mean square), but the 24 of a metal on a carbide, nitride or boride, mostly measured as liquid drops and then raised by 28% (the median by which the solid metals' calculated surface energies exceed their liquids' measured surface tensions), were 1.3 J/m² too high on average, and their differences hardly beat predicting none (1.15 against 1.26 J/m²). The work functions of 41 faces, nearly all of elements, were 0.31 eV off, and 0.11 eV too low on average. Works between other compounds, and the distance, are unchecked. About a fifth of the library was added after this comparison: most of its magnets, ordered alloys and semimetals, every crystal of over 24 atoms, and those with Pr, Nd or a noble gas.", "properties": {"work of separation": {"bar": "missed, with an error in a change of 1.18 J/m², against a bar of 0.45 and 1.44 for predicting no change", "least_change_taken_as_resolved": "1.45 J/m²"}, "contact potential": {"bar": "missed, with an error in a change of 0.41 eV, against a bar of 0.30 and 0.82 for predicting no change", "least_change_taken_as_resolved": "0.45 eV"}}}, "warnings": ["Nothing tests how far the two crystals would react in time, or whether this interface could be grown. Other faces, endings or oxygen contents can give very different values."], "caution": "Some of these results are doubtful; see the notes after them.", "substrate": {"formula": "PtSe2", "space_group": "P-3m1", "lattice_lengths_A": [3.73, 3.73, 5.346], "face": "(0001)", "cells_in_the_ending": 1, "outer_planes_before_relaxing": "Se, Pt at 1.3 Å, Se at 2.6 Å", "on_the_relaxed_bare_face": "each element's outermost atom lies at a depth of 0.0 Å for Se and 1.3 Å for Pt", "bare_work_function_eV": 4.95}, "film": {"formula": "Bi", "space_group": "R-3m", "lattice_lengths_A": [4.524, 4.524, 12.052], "face": "(0001)", "cells_in_the_ending": 1, "outer_planes_before_relaxing": "Bi, Bi at 1.6 Å", "note": "The lattice lengths are the unstrained crystal's, and the bare levels the strained film's.", "bare_work_function_eV": 4.06}, "fit": "9 cells of Bi(0001) on 13 of PtSe₂(0001), with [11-20] along [7-5-20], in 156.7 Å² and 171 atoms; the film is strained by −0.9% and −0.9% in the plane and +1.5% along its normal", "values": {"work_of_separation_J_per_m2": 0.36, "shortest_distance_across_A": 3.21, "contact_potential_eV": -0.89}, "standard_errors": {"contact_potential_eV": 0.18}, "definitions": {"work_of_separation_J_per_m2": "The energy to part the interface into two relaxed slabs, with the film still strained.", "shortest_distance_across_A": "The shortest distance between an atom of the substrate and one of the film.", "contact_potential_eV": "The film's work function less the substrate's, on the bare faces that join.", "standard_errors": "Rough allowances for tied endings, a field in a slab, charge in r²SCAN's bands or a semimetal's gap on the k-mesh. They aren't statistical, and leave out the method's own error."}, "search": ["the learned potential PET-MAD, with D3's dispersion, relaxed 32 placings, and has a work of separation of 0.44 J/m² for this one", "PtSe₂ ends, before relaxing and in one cell of its face, in Se, Pt at 1.3 Å, Se at 2.6 Å", "Bi ends, before relaxing and in one cell of its face, in Bi, Bi at 1.6 Å"], "other_endings": [], "bonding": "shortest distance across 3.21 Å (Bi–Se, the film's atom first); contacts within 1.17 times their covalent radii and 0.7 Å of both atoms' shortest: none", "structure": {"cell_A": [[-3.73, 12.922, 0.0], [-9.326, -9.692, 0.0], [0.0, 0.0, 40.32]], "symbols": "Se Pt Se Se Pt Se Se Pt Se Se Pt Se Se Pt Se Se Pt Se Se Pt Se Se Pt Se Se Pt Se Se Pt Se Se Pt Se Se Pt Se Se Pt Se Se Pt Se Se Pt Se Se Pt Se Se Pt Se Se Pt Se Se Pt Se Se Pt Se Se Pt Se Se Pt Se Se Pt Se Se Pt Se Se Pt Se Se Pt Se Se Pt Se Se Pt Se Se Pt Se Se Pt Se Se Pt Se Se Pt Se Se Pt Se Se Pt Se Se Pt Se Se Pt Se Se Pt Se Se Pt Se Se Pt Se Bi Bi Bi Bi Bi Bi Bi Bi Bi Bi Bi Bi Bi Bi Bi Bi Bi Bi Bi Bi Bi Bi Bi Bi Bi Bi Bi Bi Bi Bi Bi Bi Bi Bi Bi Bi Bi Bi Bi Bi Bi Bi Bi Bi Bi Bi Bi Bi Bi Bi Bi Bi Bi Bi", "substrate_atoms": 117, "positions_from_the_learned_potential_A": [[-5.59, -5.39, 7.11], [-7.46, -6.46, 8.42], [-7.46, -4.31, 9.7], [-5.6, -5.38, 12.4], [-7.46, -6.46, 13.71], [-7.46, -4.31, 15.01], [-5.56, -5.38, 17.65], [-7.44, -6.47, 18.93], [-7.46, -4.31, 20.18], [-7.46, -2.15, 7.11], [-9.32, -3.23, 8.42], [-9.32, -1.08, 9.7], [-7.46, -2.15, 12.4], [-9.33, -3.23, 13.71], [-9.33, -1.08, 15.01], [-7.47, -2.13, 17.65], [-9.33, -3.24, 18.92], [-9.32, -1.12, 20.27], [-9.32, 1.08, 7.11], [-11.19, -0.0, 8.42], [-11.19, 2.15, 9.7], [-9.33, 1.08, 12.4], [-11.19, 0.0, 13.71], [-11.19, 2.15, 15.01], [-9.36, 1.09, 17.72], [-11.2, -0.0, 19.04], [-11.17, 2.15, 20.36], [-3.72, -2.15, 7.11], [-5.59, -3.23, 8.42], [-5.59, -1.08, 9.7], [-3.73, -2.15, 12.4], [-5.6, -3.23, 13.71], [-5.6, -1.08, 15.01], [-3.69, -2.14, 17.71], [-5.59, -3.22, 18.94], [-5.63, -1.08, 20.27], [-5.59, 1.08, 7.11], [-7.46, -0.0, 8.42], [-7.46, 2.15, 9.7], [-5.6, 1.08, 12.4], [-7.46, 0.0, 13.71], [-7.46, 2.15, 15.01], [-5.59, 1.08, 17.71], [-7.47, 0.0, 18.98], [-7.46, 2.14, 20.33], [-7.46, 4.31, 7.11], [-9.32, 3.23, 8.42], [-9.32, 5.38, 9.7], [-7.46, 4.31, 12.4], [-9.33, 3.23, 13.71], [-9.33, 5.38, 15.01], [-7.45, 4.31, 17.71], [-9.32, 3.23, 19.01], [-9.31, 5.41, 20.27], [-1.86, 1.08, 7.11], [-3.72, -0.0, 8.42], [-3.73, 2.15, 9.7], [-1.87, 1.08, 12.4], [-3.73, 0.0, 13.71], [-3.73, 2.15, 15.01], [-1.86, 1.03, 17.72], [-3.73, -0.0, 19.02], [-3.72, 2.15, 20.32], [-3.72, 4.31, 7.11], [-5.59, 3.23, 8.42], [-5.59, 5.38, 9.7], [-3.73, 4.31, 12.4], [-5.6, 3.23, 13.71], [-5.6, 5.38, 15.01], [-3.73, 4.3, 17.71], [-5.59, 3.23, 19.01], [-5.6, 5.38, 20.33], [-5.59, 7.54, 7.11], [-7.46, 6.46, 8.42], [-7.46, 8.61, 9.7], [-5.6, 7.54, 12.4], [-7.46, 6.46, 13.71], [-7.46, 8.61, 15.01], [-5.56, 7.56, 17.72], [-7.44, 6.47, 18.98], [-7.49, 8.63, 20.29], [-11.19, 4.31, 7.11], [-13.05, 3.23, 8.42], [-9.32, -7.54, 9.7], [-11.19, 4.31, 12.4], [0.0, 0.0, 13.71], [-9.33, -7.54, 15.01], [-11.19, 4.27, 17.7], [-13.05, 3.22, 19.04], [-9.29, -7.52, 20.28], [-9.32, -5.39, 7.11], [-1.86, 3.23, 8.42], [-1.86, 5.38, 9.7], [-9.33, -5.38, 12.4], [-1.87, 3.23, 13.71], [-1.87, 5.38, 15.01], [-9.34, -5.42, 17.65], [-1.86, 3.21, 18.97], [-1.84, 5.35, 20.26], [-11.19, -2.15, 7.11], [-3.72, 6.46, 8.42], [-3.73, 8.61, 9.7], [-11.19, -2.15, 12.4], [-3.73, 6.46, 13.71], [-3.73, 8.61, 15.01], [-11.22, -2.13, 17.7], [-3.73, 6.45, 19.01], [-3.73, 8.59, 20.36], [-3.72, 10.77, 7.11], [-5.59, 9.69, 8.42], [-1.86, -1.08, 9.7], [-3.73, 10.77, 12.4], [-5.6, 9.69, 13.71], [-1.87, -1.08, 15.01], [-3.73, 10.76, 17.75], [-5.59, 9.69, 19.04], [-1.87, -1.07, 20.36], [-10.54, 1.75, 33.21], [-8.06, 2.47, 31.59], [-8.68, -0.06, 29.02], [-10.55, 1.73, 27.41], [-6.79, -1.82, 24.89], [-8.63, 0.01, 23.27], [-8.06, -6.87, 33.21], [-9.3, 6.77, 31.59], [-9.92, 4.25, 29.02], [-8.05, -6.88, 27.41], [-8.05, 2.51, 24.92], [-9.95, 4.24, 23.27], [-9.3, -2.56, 33.21], [-6.81, -1.84, 31.59], [-7.43, -4.37, 29.02], [-9.3, -2.57, 27.41], [-9.27, 6.73, 24.89], [-7.43, -4.37, 23.33], [-7.44, 4.98, 33.21], [-4.95, 5.7, 31.59], [-5.57, 3.17, 29.02], [-7.44, 4.97, 27.4], [-3.75, 1.36, 24.91], [-5.57, 3.18, 23.28], [-4.95, -3.64, 33.21], [-6.19, 10.0, 31.59], [-6.81, 7.48, 29.02], [-4.94, -3.64, 27.41], [-4.9, 5.66, 24.91], [-6.77, 7.42, 23.26], [-6.19, 0.67, 33.21], [-3.71, 1.39, 31.59], [-4.33, -1.14, 29.02], [-6.19, 0.66, 27.4], [-6.15, 9.95, 24.85], [-4.29, -1.16, 23.26], [-4.33, 8.21, 33.21], [-11.17, -0.76, 31.59], [-2.46, 6.4, 29.02], [-4.33, 8.2, 27.41], [-9.96, -5.08, 24.89], [-2.46, 6.45, 23.27], [-1.84, -0.41, 33.21], [-12.41, 3.54, 31.59], [-3.7, 10.71, 29.02], [-1.83, -0.42, 27.41], [-11.13, -0.71, 24.85], [-3.7, 10.72, 23.19], [-3.08, 3.9, 33.21], [-9.92, -5.07, 31.59], [-1.22, 2.09, 29.02], [-3.08, 3.89, 27.4], [-12.46, 3.54, 24.85], [-1.29, 2.1, 23.26]], "relaxed_positions_A": [[-5.59, -5.39, 7.11], [-7.46, -6.46, 8.42], [-7.46, -4.31, 9.7], [-5.6, -5.38, 12.4], [-7.46, -6.46, 13.71], [-7.46, -4.31, 15.01], [-5.56, -5.38, 17.62], [-7.45, -6.47, 18.9], [-7.46, -4.3, 20.16], [-7.46, -2.15, 7.11], [-9.32, -3.23, 8.42], [-9.32, -1.08, 9.7], [-7.46, -2.15, 12.4], [-9.33, -3.23, 13.71], [-9.33, -1.08, 15.01], [-7.47, -2.13, 17.62], [-9.33, -3.24, 18.89], [-9.32, -1.13, 20.26], [-9.32, 1.08, 7.11], [-11.19, -0.0, 8.42], [-11.19, 2.15, 9.7], [-9.33, 1.08, 12.4], [-11.19, 0.0, 13.71], [-11.19, 2.15, 15.01], [-9.36, 1.09, 17.7], [-11.2, -0.0, 19.03], [-11.17, 2.15, 20.36], [-3.72, -2.15, 7.11], [-5.59, -3.23, 8.42], [-5.59, -1.08, 9.7], [-3.73, -2.15, 12.4], [-5.6, -3.23, 13.71], [-5.6, -1.08, 15.01], [-3.69, -2.14, 17.69], [-5.59, -3.22, 18.91], [-5.63, -1.08, 20.26], [-5.59, 1.08, 7.11], [-7.46, -0.0, 8.42], [-7.46, 2.15, 9.7], [-5.6, 1.08, 12.4], [-7.46, 0.0, 13.71], [-7.46, 2.15, 15.01], [-5.59, 1.08, 17.69], [-7.47, 0.0, 18.96], [-7.46, 2.14, 20.31], [-7.46, 4.31, 7.11], [-9.32, 3.23, 8.42], [-9.32, 5.38, 9.7], [-7.46, 4.31, 12.4], [-9.33, 3.23, 13.71], [-9.33, 5.38, 15.01], [-7.45, 4.31, 17.7], [-9.32, 3.23, 19.0], [-9.31, 5.42, 20.26], [-1.86, 1.08, 7.11], [-3.72, -0.0, 8.42], [-3.73, 2.15, 9.7], [-1.87, 1.08, 12.4], [-3.73, 0.0, 13.71], [-3.73, 2.15, 15.01], [-1.85, 1.03, 17.71], [-3.73, -0.0, 19.01], [-3.72, 2.16, 20.31], [-3.72, 4.31, 7.11], [-5.59, 3.23, 8.42], [-5.59, 5.38, 9.7], [-3.73, 4.31, 12.4], [-5.6, 3.23, 13.71], [-5.6, 5.38, 15.01], [-3.73, 4.3, 17.69], [-5.59, 3.23, 19.0], [-5.59, 5.38, 20.32], [-5.59, 7.54, 7.11], [-7.46, 6.46, 8.42], [-7.46, 8.61, 9.7], [-5.6, 7.54, 12.4], [-7.46, 6.46, 13.71], [-7.46, 8.61, 15.01], [-5.56, 7.56, 17.71], [-7.44, 6.47, 18.97], [-7.5, 8.63, 20.28], [-11.19, 4.31, 7.11], [-13.05, 3.23, 8.42], [-9.32, -7.54, 9.7], [-11.19, 4.31, 12.4], [0.0, 0.0, 13.71], [-9.33, -7.54, 15.01], [-11.19, 4.27, 17.69], [-13.05, 3.22, 19.04], [-9.28, -7.51, 20.27], [-9.32, -5.39, 7.11], [-1.86, 3.23, 8.42], [-1.86, 5.38, 9.7], [-9.33, -5.38, 12.4], [-1.87, 3.23, 13.71], [-1.87, 5.38, 15.01], [-9.34, -5.42, 17.61], [-1.85, 3.21, 18.96], [-1.83, 5.35, 20.25], [-11.19, -2.15, 7.11], [-3.72, 6.46, 8.42], [-3.73, 8.61, 9.7], [-11.19, -2.15, 12.4], [-3.73, 6.46, 13.71], [-3.73, 8.61, 15.01], [-11.22, -2.13, 17.68], [-3.72, 6.46, 19.0], [-3.73, 8.59, 20.36], [-3.72, 10.77, 7.11], [-5.59, 9.69, 8.42], [-1.86, -1.08, 9.7], [-3.73, 10.77, 12.4], [-5.6, 9.69, 13.71], [-1.87, -1.08, 15.01], [-3.73, 10.77, 17.75], [-5.59, 9.7, 19.04], [-1.88, -1.07, 20.36], [-10.54, 1.76, 33.22], [-8.05, 2.48, 31.6], [-8.67, -0.04, 29.04], [-10.54, 1.75, 27.42], [-6.78, -1.83, 24.91], [-8.62, 0.01, 23.28], [-8.05, -6.85, 33.22], [-9.3, 6.79, 31.6], [-9.91, 4.26, 29.04], [-8.05, -6.87, 27.41], [-8.05, 2.5, 24.96], [-9.95, 4.22, 23.29], [-9.29, -2.55, 33.22], [-6.81, -1.82, 31.6], [-7.43, -4.35, 29.04], [-9.3, -2.56, 27.41], [-9.27, 6.71, 24.92], [-7.43, -4.38, 23.37], [-7.43, 4.99, 33.22], [-4.94, 5.71, 31.6], [-5.56, 3.19, 29.04], [-7.43, 4.98, 27.42], [-3.75, 1.35, 24.94], [-5.57, 3.18, 23.3], [-4.94, -3.62, 33.22], [-6.19, 10.02, 31.6], [-6.81, 7.49, 29.04], [-4.94, -3.63, 27.41], [-4.91, 5.66, 24.95], [-6.78, 7.4, 23.27], [-6.19, 0.68, 33.22], [-3.7, 1.41, 31.6], [-4.32, -1.12, 29.04], [-6.19, 0.68, 27.42], [-6.14, 9.93, 24.87], [-4.28, -1.17, 23.28], [-4.32, 8.22, 33.22], [-11.16, -0.75, 31.6], [-2.45, 6.42, 29.04], [-4.32, 8.22, 27.41], [-9.97, -5.08, 24.91], [-2.46, 6.45, 23.29], [-1.83, -0.39, 33.22], [-12.4, 3.56, 31.6], [-3.7, 10.72, 29.04], [-1.83, -0.4, 27.42], [-11.13, -0.7, 24.87], [-3.7, 10.72, 23.19], [-3.08, 3.92, 33.22], [-9.92, -5.06, 31.6], [-1.21, 2.11, 29.04], [-3.08, 3.9, 27.42], [-12.48, 3.53, 24.87], [-1.3, 2.1, 23.28]], "largest_force_eV_per_A": 0.031}, "notes_on_the_results": {"warnings": ["PtSe₂ has few states at its Fermi level, which its faces, strain or doping can therefore move, and it's calculated without spin–orbit coupling. On this k-mesh its slab shows a gap of 0.35 eV, within which that level is unsure, and the standard errors allow half of it.", "Bi has few states at its Fermi level, which its faces, strain or doping can therefore move, and it's calculated without spin–orbit coupling.", "The calculated cell of PtSe₂ differs in shape from its measured one by over 5%, so the fit and the strains may not be the real crystal's."]}, "run_times": ["structure search with the learned potential PET-MAD and D3 (171 atoms): 243 s on 16 vCPUs (AMD EPYC).", "r²SCAN+rVV10 relaxation of a slab in our DFT code, 3 runs (54 to 171 atoms): 112 to 676 s each on 16 vCPUs (Intel Xeon).", "r²SCAN+rVV10 single point of a slab in our DFT code (171 atoms): 444 s on 60 vCPUs (AMD EPYC).", "r²SCAN+rVV10 single point of a slab in our DFT code, 2 runs (54 to 117 atoms): 79 to 428 s each on 16 vCPUs (AMD EPYC)."]}